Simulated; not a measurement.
{"formula": "Tl2Cu2HfS4", "space_group": "C2/m", "property": "spin–orbit splittings at the band edges", "method": {"name": "r²SCAN with spin–orbit coupling", "program": "dft", "known_error": "In our tests on 11 semiconductors with no atom heavier than tellurium, r²SCAN's split-off energies were typically 5% under the measured ones (in Carrier and Wei, arXiv:cond-mat/0403409), while its gaps are usually too narrow, and its spin splittings have had only one test against measurement (Sakano et al., arXiv:1205.3005)."}, "notes": ["The bands, and so the gap, were made self-consistent with spin–orbit coupling, with no atom moved.", "The crystal has an inversion, which with time reversal keeps every level twofold, so no band's spins are split.", "Coordinates of k are in the reciprocal axes of the conventional cell.", "The remaining notes are on the crystal's structure and ground state.", "r²SCAN puts Cu's and Ag's filled d levels too high, so such a compound's gap is typically 0.6 to 1.1 eV too narrow, and can close."], "structure": {"cell": {"a": 13.848, "b": 3.763, "c": 7.702, "beta": 108.88}, "sites": [["Tl", "4i", 0.141, 0, 0.5722], ["Cu", "4i", 0.3189, 0, 0.0158], ["Hf", "2a", 0, 0, 0], ["S", "4i", 0.1935, 0, 0.1718], ["S", "4i", 0.4824, 0, 0.2172]], "relaxed_in": "r²SCAN", "starting_structure": "a calculated one, made by putting other elements into a structure from the Materials Project or the Crystallography Open Database and relaxing it with the learned potential PET-OMat"}, "values": {"r²SCAN_gap_without_the_coupling_eV": 0.59, "r²SCAN_gap_with_the_coupling_eV": 0.5, "valence_top_at": "Γ", "conduction_bottom_at": "zone-boundary point k = (0.5, 0.5, 0)", "valence_spin_splitting_meV": 0, "valence_spin_splitting_coefficient_α_eV_Å": 0, "conduction_spin_splitting_meV": 0, "conduction_spin_splitting_coefficient_α_eV_Å": 0}, "ground_state": {"method": "r²SCAN", "program": "dft", "energy_above_hull_meV_per_atom": 5, "magnetic_order": "none"}, "notes_on_the_results": {"notes": ["Without the coupling, neither edge is a threefold level that lies clear of the other bands, so no split-off energy is given."]}, "run_times": {"this_property": ["r²SCAN+SOC single point with band energies (9 atoms, 96 k-points, with a search for the band edges over many further k-points): 18 s on 16 vCPUs (Intel Xeon)."]}}